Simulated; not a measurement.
{"formula": "MgRh3B", "space_group": "Imm2", "property": "orbital make-up of the electronic states", "method": {"name": "r²SCAN, with Löwdin's projections of the states", "program": "our DFT code", "known_error": "In our tests on 61 crystals, our DFT code and VASP agreed within 0.05 eV on a centre and 1 point on a share nine times in ten, but another choice of orbitals often changes a share by 10 to 60% of itself, and typically moves a centre by 0.1 eV, or by 0.3 for an early metal's d and 0.7 for a metal's p."}, "notes": ["Our DFT code projects the states on free atoms' orbitals, made orthogonal by Löwdin's method, and our own script averages over energy, so counts and shares are approximate.", "A shell's centre is the mean energy of the middle 80% of its filled states, over all its element's atoms, and its marks are the means around their 10% and 90% points. Its count includes its share of the bonds, so a formally empty shell has one too.", "Energies are from the Fermi level, and states are counted down to −12 eV, or −17 for B 2p. A shell may have gaps between its marks, so its centre is a mean and needn't be a level. Weight in a distant band can pull a mark far out, and the centre too.", "Densities of states are of both spins, and are converged to about 5%, except beside narrow peaks and in dips. Those at the Fermi level are averaged over about 0.1 eV, so beside a steep edge they take in its tail.", "The rest of the states lies in shells that aren't named, such as most elements' outer s, or in no orbital, as between the atoms. Most metals' empty p shells aren't projected on, so their neighbours' counts and shares take in part of that weight."], "caution": "The crystal's structure or ground state is in some doubt; see the notes after the results.", "structure": {"cell": {"a": 2.815, "b": 5.434, "c": 8.617}, "sites": [["Mg", "2a", 0, 0, 0], ["Rh", "2a", 0, 0, 0.4548], ["Rh", "4d", 0, 0.2592, 0.7285], ["B", "2b", 0, 0.5, 0.1487]], "relaxed_in": "r²SCAN", "starting_structure": "a calculated one from the Alexandria database"}, "values": {"filled_shells": {"Rh 4d": {"electrons_per_atom": 8.3, "centre_eV": -2.84, "lower_mark_eV": -5.4, "upper_mark_eV": -0.8}, "B 2p": {"electrons_per_atom": 2.4, "centre_eV": -4.55, "lower_mark_eV": -6.3, "upper_mark_eV": -1.2}}, "states_at_the_fermi_level_per_eV_per_atom": 0.76, "mean_states_per_eV_per_atom_in_ranges_from_the_fermi_level": {"−1.5 to 0 eV": 0.93, "−0.3 to 0 eV": 0.75, "0 to 0.3 eV": 0.73, "0 to 1.5 eV": 0.43}, "shares_at_the_fermi_level_percent": {"Rh 4d": 83, "B 2p": 6, "the rest": 11}, "states_at_the_fermi_level_per_eV_per_atom_of_its_element": {"Rh 4d": 1.05, "B 2p": 0.23}}, "ground_state": {"method": "r²SCAN", "program": "our DFT code", "energy_above_hull_meV_per_atom": 72, "magnetic_order": "ferromagnetic"}, "notes_on_the_results": {"notes": ["Within 1.5 eV of the Fermi level the density of states, per eV and atom and averaged over about 0.1 eV, is highest (1.45) at −1.20 eV. Within 1.5 eV of the Fermi level it is lowest (0.17) at the upper end of that range.", "The remaining notes are on the crystal's structure and ground state.", "DFT often gives a metal weak moments that the real one lacks, so this one's may not be real."]}, "run_times": {"this_property": ["Our DFT code, r²SCAN single point with density of states (5 atoms, 14×14×14 k-mesh, 26×26×26 k-mesh for the density of states, spin-polarised): 2.5 min on 16 vCPUs (Intel Xeon)."]}}